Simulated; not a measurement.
{"formula": "Ba5(BO3)3Cl", "space_group": "C222_1", "property": "electronic permittivity and Born charges", "method": {"name": "HSE06 perturbation theory, with the ions held, on the structure from r²SCAN", "program": "dft", "known_error": "In our tests of HSE06 on 19 crystals without moments, the electronic permittivity was typically 2% from the measured one, and at worst 35% too low."}, "notes": ["The indices and the reflectance, at normal incidence, hold well below the gap and above the vibrations, and the polarisability is by Clausius and Mossotti's relation. A single permittivity is a mean over directions, and the single index and the reflectance follow from the mean electronic permittivity. The principal indices are listed lowest first, and the birefringence is their spread.", "Tensors have x along a and y in the plane of a and b, and a Born tensor is that of the atom at its site's listed position, with a row for each direction of the field. An element's sites are numbered in the structure's order.", "The structure's stability wasn't tested in HSE06.", "The remaining notes are on the crystal's structure and ground state.", "The gap in r²SCAN is typically 20 to 30% too narrow, by our tests."], "structure": {"cell": {"a": 10.491, "b": 14.918, "c": 7.914}, "sites": [["Ba", "4a", 0.2392, 0, 0], ["Ba", "4b", 0, 0.3631, 0.25], ["Ba", "4b", 0, 0.6411, 0.25], ["Ba", "8c", 0.1349, 0.1297, 0.5575], ["B", "4a", 0.6267, 0, 0], ["B", "8c", 0.1945, 0.2095, 0.9692], ["O", "4a", 0.4938, 0, 0], ["O", "8c", 0.1208, 0.1492, 0.8804], ["O", "8c", 0.1433, 0.2917, 0.0142], ["O", "8c", 0.1796, 0.3117, 0.5098], ["O", "8c", 0.1901, 0.4992, 0.8471], ["Cl", "4b", 0, 0.0471, 0.25]], "relaxed_in": "r²SCAN", "starting_structure": "a calculated one from the Materials Project"}, "values": {"electronic_permittivity": 2.99, "refractive_index": 1.73, "principal_refractive_indices": [1.716, 1.726, 1.743], "birefringence": 0.026, "reflectance_below_the_gap": 0.071, "electronic_polarisability_Å3_per_formula_unit": 29.5, "electronic_permittivity_tensor": [[3.04, 0, 0], [0, 2.98, 0], [0, 0, 2.95]], "born_charges_e": [{"site": "Ba1", "mean": 2.72, "tensor": [[2.75, 0, 0], [0, 2.75, -0.29], [0, -0.29, 2.65]]}, {"site": "Ba2", "mean": 2.66, "tensor": [[2.57, 0, -0.28], [0, 2.44, 0], [-0.33, 0, 2.97]]}, {"site": "Ba3", "mean": 2.66, "tensor": [[2.51, 0, -0.04], [0, 2.59, 0], [-0.1, 0, 2.9]]}, {"site": "Ba4", "mean": 2.61, "tensor": [[2.83, 0.03, -0.09], [0.04, 2.54, 0.09], [-0.13, 0.06, 2.47]]}, {"site": "B1", "mean": 1.89, "tensor": [[2.52, 0, 0], [0, 0.53, -0.15], [0, 0.01, 2.61]]}, {"site": "B2", "mean": 2.03, "tensor": [[2.54, -0.31, 0.67], [-0.33, 2.62, 0.9], [0.74, 0.91, 0.94]]}, {"site": "O1", "mean": -2.02, "tensor": [[-2.68, 0, 0], [0, -1.59, 0.06], [0, 0.03, -1.78]]}, {"site": "O2", "mean": -2.03, "tensor": [[-2.03, -0.24, -0.39], [-0.28, -2.08, -0.41], [-0.41, -0.36, -1.98]]}, {"site": "O3", "mean": -2.02, "tensor": [[-2.06, 0.44, 0.04], [0.5, -2.46, -0.51], [0.02, -0.49, -1.53]]}, {"site": "O4", "mean": -1.98, "tensor": [[-2.57, 0.3, 0.41], [0.3, -1.99, 0.07], [0.43, 0.09, -1.39]]}, {"site": "O5", "mean": -1.93, "tensor": [[-1.94, -0.11, 0.34], [-0.13, -1.44, 0.05], [0.33, 0.01, -2.43]]}, {"site": "Cl", "mean": -1.27, "tensor": [[-1.22, 0, -0.15], [0, -1.09, 0], [-0.14, 0, -1.51]]}]}, "ground_state": {"method": "r²SCAN", "program": "dft", "energy_above_hull_meV_per_atom": 0, "magnetic_order": "none"}, "run_times": {"this_property": ["HSE06 single point (36 atoms, 6 k-points): 22 s on 16 vCPUs (AMD EPYC).", "HSE06 DFPT permittivity and Born charges with their ground state (36 atoms, 6 k-points, further k-points of its own for the field's response): 58 s on 32 vCPUs (AMD EPYC).", "Together these used 37 vCPU-minutes."]}}